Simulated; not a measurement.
{"material": "amorphous Nb₀.₉Hf₀.₁O₂.₄₅ on GaN", "family": "amorphous insulators on GaN and silicon carbide", "design": {"channel": "GaN", "host": "Nb", "guest": "Hf", "share": 0.1, "nitrogen": 0}, "what": "one cell of amorphous Nb₀.₉Hf₀.₁O₂.₄₅", "formula": "Hf3Nb26O71", "method": "Quenched from the melt with the learned potential PET-MAD, which also gave the vibrations, and relaxed with its cell in r²SCAN (our DFT code). The gap with vibrations is from one snapshot, so its difference from the gap at rest is noisy. A gap is at Γ. It passes over one filled level for every 20 anions, and up to as many empty ones that are spread over fewer than ten atoms. Our DFT code is version 0.2.0, and VASP is version 6.6.1, in our patched build r10. PET-MAD gives forces in two ways, as the gradient of its energy and by a quicker direct prediction, which needn't agree with it. This cell was quenched with the gradient, and the glasses in the method's own check against measurements with the direct forces. The optical permittivity is from r²SCAN in VASP.", "check_against_measurements": {"summary": "Barriers for holes were compared with 18 photoemission values from three groups, mostly of simple oxides on GaN. A change of insulator within one group's values was 0.63 eV off, against 1.03 eV for predicting no change, but among the metal oxides alone it was hardly better than predicting no change. Barriers for electrons failed the same check (1.6 eV off, no better than no change), and oxynitrides, the interface's own dipole and the other properties are unchecked.", "properties": {"barrier for holes": {"bar": "missed, with an error in a change of 0.63 eV, where 0.5 was allowed and predicting no change gives 1.03", "least_change_taken_as_resolved": "0.65 eV"}}, "failed": {"barrier for electrons": "an error in a change of 1.63 eV, against a bar of 0.50 and 1.60 for predicting no change"}}, "known_limit": "Against 12 measured cases on GaN and SiC, ten of this method's conduction edges were within about 0.8 eV, as often high as low. MgO's was about 3 eV too low, and that of an oxide of Al and Ti 1.5 eV too high. So a change in the barrier for electrons between insulators was no better than predicting none.", "caveats": ["By our own rule, a cell is partly crystallised if its cations' strongest Bragg peak is over half a perfect crystal's. Glassy ones have 0.15 to 0.4 of it, and some lie between.", "The hybrid's gaps of these glasses can miss those of real films by about 2 eV either way. Silica's is 9.9 eV against a measured 8.9 (Afanas'ev and Stesmans, 2000), and MgO's barriers on GaN are 2.3 eV for holes and 0.1 for electrons, against a measured 1.2 and 2.8 (Supardan and colleagues, 2019)."], "quench_ps": 14.4, "partly_crystallised": false, "density_g_cm3": 4.398, "optical_permittivity_zz": 4.305, "gap_ev": {"r2scan": 3.437, "hse06": 4.443, "dielectric_dependent_pbe0": 5.047, "dielectric_dependent_pbe0_with_vibrations": 4.805}, "cations": {"Hf": {"anions_around": 6.0, "median_bond_angstrom": 2.084}, "Nb": {"anions_around": 5.308, "median_bond_angstrom": 1.952}}, "largest_force_left_ev_angstrom": 0.026, "structure_from_learned_potential": {"lattice_angstrom": [[11.641, 0.0, 0.0], [0.0, 11.641, 0.0], [0.0, 0.0, 11.641]], "sites_fractional": [["Hf", 0.2957, 0.6887, 0.6427], ["O", 0.9945, 0.6421, 0.1469], ["O", 0.7745, 0.5494, 0.2173], ["O", 0.3447, 0.3319, 0.5459], ["Nb", 0.0121, 0.8855, 0.2801], ["Nb", 0.4118, 0.6325, 0.3479], ["Nb", 0.0865, 0.1544, 0.6219], ["Nb", 0.8057, 0.7521, 0.6443], ["O", 0.0959, 0.4481, 0.1689], ["O", 0.4108, 0.8241, 0.6033], ["O", 0.5339, 0.1885, 0.8821], ["Nb", 0.4426, 0.8846, 0.1649], ["O", 0.1592, 0.4752, 0.4617], ["O", 0.5385, 0.9725, 0.7676], ["O", 0.3257, 0.9893, 0.1779], ["Nb", 0.5624, 0.3575, 0.903], ["Nb", 0.1819, 0.9201, 0.8218], ["O", 0.6426, 0.7863, 0.6348], ["Nb", 0.7255, 0.7745, 0.9039], ["O", 0.5852, 0.9234, 0.2352], ["O", 0.2094, 0.2929, 0.744], ["O", 0.3969, 0.7849, 0.2911], ["O", 0.3138, 0.1412, 0.9149], ["O", 0.6715, 0.303, 0.0354], ["O", 0.773, 0.6429, 0.798], ["Nb", 0.9297, 0.5036, 0.1997], ["O", 0.1177, 0.9986, 0.3361], ["O", 0.6062, 0.3971, 0.769], ["Nb", 0.8044, 0.0167, 0.4909], ["Nb", 0.9304, 0.3417, 0.9018], ["Hf", 0.0712, 0.2769, 0.1247], ["O", 0.7559, 0.7694, 0.2854], ["O", 0.9593, 0.5413, 0.3533], ["O", 0.2259, 0.5313, 0.6796], ["Nb", 0.4392, 0.641, 0.942], ["Nb", 0.8134, 0.2256, 0.6958], ["O", 0.9019, 0.4635, 1.0], ["Nb", 0.2095, 0.396, 0.6011], ["O", 0.0127, 0.7609, 0.3687], ["O", 0.0904, 0.3119, 0.9432], ["Nb", 0.0214, 0.7676, 0.0441], ["O", 0.9128, 0.2269, 0.0311], ["O", 0.962, 0.4599, 0.7847], ["O", 0.911, 0.3323, 0.2064], ["O", 0.4284, 0.7668, 0.059], ["O", 0.1508, 0.2423, 0.2798], ["Nb", 0.7726, 0.2368, 0.1369], ["O", 0.5719, 0.7371, 0.8929], ["O", 0.1309, 0.051, 0.7486], ["O", 0.7757, 0.8681, 0.7934], ["O", 0.7777, 0.1629, 0.4305], ["O", 0.5353, 0.5145, 0.9694], ["Nb", 0.5386, 0.9122, 0.6174], ["O", 0.7749, 0.3245, 0.5797], ["O", 0.0771, 0.8867, 0.9386], ["Nb", 0.4587, 0.0467, 0.8935], ["Nb", 0.7447, 0.9069, 0.1979], ["O", 0.9731, 0.0832, 0.5438], ["O", 0.9598, 0.6988, 0.7076], ["O", 0.8655, 0.8793, 0.5759], ["O", 0.3776, 0.6127, 0.4984], ["O", 0.3075, 0.5774, 0.0258], ["O", 0.9675, 0.2198, 0.7447], ["O", 0.762, 0.0848, 0.6546], ["O", 0.6991, 0.4661, 0.419], ["O", 0.8726, 0.7175, 0.9704], ["Nb", 0.7314, 0.619, 0.363], ["O", 0.7571, 0.0797, 0.1587], ["Nb", 0.3846, 0.1769, 0.4895], ["Hf", 0.2667, 0.483, 0.1539], ["O", 0.3916, 0.3697, 0.8829], ["Nb", 0.2109, 0.0978, 0.2493], ["O", 0.232, 0.1313, 0.5457], ["Nb", 0.94, 0.6113, 0.8381], ["O", 0.377, 0.6548, 0.7989], ["O", 0.2277, 0.6179, 0.2866], ["O", 0.1346, 0.1116, 0.1101], ["Nb", 0.2594, 0.2869, 0.9012], ["O", 0.0704, 0.6561, 0.9269], ["O", 0.3319, 0.9302, 0.8701], ["O", 0.5048, 0.9899, 0.028], ["O", 0.4065, 0.4992, 0.2568], ["O", 0.6567, 0.9593, 0.4937], ["O", 0.1886, 0.8021, 0.7207], ["O", 0.1174, 0.8303, 0.1642], ["O", 0.782, 0.2862, 0.8428], ["O", 0.4598, 0.0558, 0.5583], ["O", 0.7973, 0.6606, 0.5096], ["Nb", 0.686, 0.3045, 0.432], ["O", 0.5749, 0.65, 0.362], ["O", 0.3543, 0.1465, 0.3389], ["Nb", 0.1125, 0.6145, 0.3991], ["O", 0.1673, 0.6983, 0.5184], ["O", 0.7105, 0.8567, 0.0505], ["O", 0.8649, 0.9614, 0.3391], ["O", 0.6932, 0.2897, 0.2696], ["O", 0.9128, 0.8743, 0.1405], ["O", 0.0738, 0.307, 0.5686], ["O", 0.5405, 0.2589, 0.467], ["O", 0.2564, 0.3282, 0.0745]]}, "structure_after_r2scan": {"lattice_angstrom": [[11.38, 0.048, -0.002], [0.048, 11.673, -0.158], [-0.002, -0.158, 11.619]], "sites_fractional": [["Hf", 0.2929, 0.6881, 0.6396], ["O", 0.9975, 0.6413, 0.1429], ["O", 0.7658, 0.5411, 0.2081], ["O", 0.3407, 0.3379, 0.5543], ["Nb", 0.0174, 0.8885, 0.2828], ["Nb", 0.4236, 0.6304, 0.3503], ["Nb", 0.0847, 0.1688, 0.6396], ["Nb", 0.8167, 0.7621, 0.6417], ["O", 0.0968, 0.4485, 0.1754], ["O", 0.4086, 0.827, 0.602], ["O", 0.5362, 0.1807, 0.8814], ["Nb", 0.4415, 0.8761, 0.1648], ["O", 0.1477, 0.4676, 0.4569], ["O", 0.5414, 0.9605, 0.7766], ["O", 0.3229, 0.9835, 0.18], ["Nb", 0.5754, 0.3442, 0.8727], ["Nb", 0.1786, 0.9225, 0.8243], ["O", 0.6481, 0.7939, 0.6334], ["Nb", 0.7308, 0.7811, 0.8988], ["O", 0.5864, 0.9153, 0.2391], ["O", 0.2019, 0.2866, 0.7437], ["O", 0.3976, 0.7783, 0.2894], ["O", 0.3115, 0.1381, 0.9135], ["O", 0.674, 0.293, 0.0334], ["O", 0.7796, 0.6514, 0.787], ["Nb", 0.9233, 0.5003, 0.179], ["O", 0.1169, 0.0056, 0.3463], ["O", 0.5803, 0.358, 0.7265], ["Nb", 0.794, 0.0224, 0.4899], ["Nb", 0.9244, 0.3359, 0.9033], ["Hf", 0.0765, 0.2748, 0.1272], ["O", 0.7654, 0.764, 0.2827], ["O", 0.9396, 0.5569, 0.346], ["O", 0.2109, 0.5355, 0.6804], ["Nb", 0.4485, 0.6317, 0.9315], ["Nb", 0.8123, 0.2185, 0.6861], ["O", 0.8948, 0.46, 0.0129], ["Nb", 0.1964, 0.4013, 0.599], ["O", 0.0201, 0.7669, 0.3695], ["O", 0.09, 0.3183, 0.9491], ["Nb", 0.0295, 0.7665, 0.0467], ["O", 0.9118, 0.2246, 0.0276], ["O", 0.961, 0.4617, 0.7958], ["O", 0.9124, 0.3304, 0.208], ["O", 0.4336, 0.7589, 0.0554], ["O", 0.1636, 0.2477, 0.2822], ["Nb", 0.7704, 0.2344, 0.1378], ["O", 0.576, 0.7363, 0.8886], ["O", 0.1302, 0.0536, 0.7511], ["O", 0.7876, 0.8765, 0.7947], ["O", 0.7719, 0.1625, 0.4212], ["O", 0.5555, 0.5071, 0.9316], ["Nb", 0.5379, 0.9148, 0.6196], ["O", 0.7832, 0.3217, 0.5767], ["O", 0.0722, 0.8871, 0.9389], ["Nb", 0.4599, 0.0397, 0.8994], ["Nb", 0.7472, 0.9105, 0.1972], ["O", 0.9376, 0.1164, 0.5791], ["O", 0.9724, 0.7025, 0.7014], ["O", 0.869, 0.8929, 0.573], ["O", 0.3802, 0.6117, 0.4998], ["O", 0.3235, 0.5654, 0.0244], ["O", 0.9632, 0.2224, 0.7725], ["O", 0.7264, 0.0921, 0.6514], ["O", 0.7053, 0.4684, 0.4202], ["O", 0.8783, 0.717, 0.9644], ["Nb", 0.7525, 0.6217, 0.3576], ["O", 0.7572, 0.0748, 0.161], ["Nb", 0.3889, 0.1841, 0.5006], ["Hf", 0.2738, 0.4811, 0.1554], ["O", 0.396, 0.3618, 0.8823], ["Nb", 0.2145, 0.098, 0.2573], ["O", 0.2164, 0.1468, 0.5464], ["Nb", 0.9493, 0.618, 0.8307], ["O", 0.377, 0.6494, 0.7932], ["O", 0.2283, 0.612, 0.2877], ["O", 0.1293, 0.107, 0.1193], ["Nb", 0.2607, 0.285, 0.9005], ["O", 0.0822, 0.6573, 0.9245], ["O", 0.3303, 0.9249, 0.8781], ["O", 0.5064, 0.9879, 0.0351], ["O", 0.4168, 0.4964, 0.2571], ["O", 0.6458, 0.9609, 0.486], ["O", 0.1875, 0.807, 0.7181], ["O", 0.1273, 0.8296, 0.1664], ["O", 0.7686, 0.3004, 0.8327], ["O", 0.4526, 0.0681, 0.5845], ["O", 0.8098, 0.6667, 0.511], ["Nb", 0.6858, 0.3125, 0.4296], ["O", 0.5858, 0.649, 0.3677], ["O", 0.3595, 0.1346, 0.3529], ["Nb", 0.1039, 0.6086, 0.3932], ["O", 0.1582, 0.6874, 0.5187], ["O", 0.7144, 0.8581, 0.0488], ["O", 0.8632, 0.9609, 0.3404], ["O", 0.6859, 0.2926, 0.2674], ["O", 0.918, 0.8734, 0.1419], ["O", 0.0515, 0.3203, 0.5893], ["O", 0.5374, 0.2645, 0.4677], ["O", 0.2604, 0.3237, 0.0774]]}, "run_times": ["r²SCAN and HSE06 on the channel's crystal in our DFT code (4 atoms): 11 s on 16 vCPUs (Intel Xeon).", "melt and quench of the insulator on the channel with PET-MAD, 10 runs (284 atoms): 696 to 1,613 s each on 16 vCPUs (AMD EPYC, Intel Xeon).", "r²SCAN relaxation of the stack in our DFT code, 10 runs (374 atoms): 501 to 813 s each on 16 vCPUs (AMD EPYC, Intel Xeon).", "melt, quench and vibrations of the glass with PET-MAD, on its energy's gradient, 6 runs (100 atoms): 2,597 to 3,628 s each on 4 vCPUs (AMD EPYC, Intel Xeon).", "r²SCAN relaxation of the glass in our DFT code, 6 runs (100 atoms): 145 to 1,783 s each on 16 vCPUs (AMD EPYC, Intel Xeon).", "levels of the glass in our DFT code, once with HSE06 and twice with dielectric-dependent PBE0, 6 runs (100 atoms): 257 to 800 s each on 16 vCPUs (AMD EPYC, Intel Xeon)."]}